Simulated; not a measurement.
{"formula": "RbNa3Ca4Cl12", "space_group": "Im-3", "property": "relaxed structure and formation energy", "method": {"name": "r²SCAN+rVV10", "program": "dft"}, "notes": ["A learned potential took the relaxation's first steps, and DFT finished it. No distortion of lower symmetry was looked for, except any that an order of spins or orbitals brings, so the crystal may be unstable against one.", "The hull is built from a list of measured and predicted phases of these elements, in the same method. Most of those were relaxed by a learned potential and then loosely by DFT, which in a few left the potential's cell as it was.", "The formation energy is relative to bcc Rb, bcc Na, fcc Ca and Cl₂ molecules.", "Our list of phases has no other structure of this formula, so none was compared.", "The gap of a halide in r²SCAN+rVV10 is typically 25 to 35% too narrow, by our tests."], "structure": {"cell": {"a": 10.226}, "sites": [["Rb", "2a", 0, 0, 0], ["Na", "6b", 0, 0.5, 0.5], ["Ca", "8c", 0.25, 0.25, 0.25], ["Cl", "24g", 0, 0.1818, 0.3045]], "relaxed_in": "r²SCAN+rVV10", "before_relaxation": {"source": "a calculated one from the Alexandria database", "space_group": "Im-3", "cell": {"a": 10.39}, "sites": [["Rb", "2a", 0, 0, 0], ["Na", "6b", 0, 0.5, 0.5], ["Ca", "8c", 0.25, 0.25, 0.25], ["Cl", "24g", 0, 0.1827, 0.304]]}}, "values": {"formation_energy_eV_per_atom": -2.546, "energy_above_hull_meV_per_atom": 24, "cohesive_energy_eV_per_atom": 3.99, "band_gap_eV": 6.05, "gap_is_direct": false, "least_direct_gap_eV": 6.07, "density_g_per_cm3": 2.3, "volume_Å3_per_atom": 26.73, "magnetic_order": "none", "dimensions_of_bonding": 3, "is_polar": false, "nearest_neighbours_Å": {"Ca–Cl": 2.71, "Na–Cl": 2.73, "Rb–Cl": 3.63}, "neighbours": {"Rb": "12 Cl at 3.63 Å [RbCl₁₂ icosahedron]", "Na": "4 Cl at 2.73 Å [NaCl₄ square, angles 86 to 94°]", "Ca": "6 Cl at 2.71 Å [CaCl₆ octahedron]", "Cl": "2 Ca at 2.71 Å, 1 Na at 2.73 Å and 1 Rb at 3.63 Å"}, "lowest_mixture_of_other_formulas": [{"formula": "CaCl2", "space_group": "Pbca", "share_of_atoms": 0.45, "formation_energy_eV_per_atom": -2.808, "structure_is_by_analogy": true}, {"formula": "NaCl", "space_group": "Fm-3m", "share_of_atoms": 0.3, "formation_energy_eV_per_atom": -2.147, "structure_is_from": "the Materials Project"}, {"formula": "RbCaCl3", "space_group": "Pnma", "share_of_atoms": 0.25, "formation_energy_eV_per_atom": -2.646, "structure_is_from": "Alexandria"}], "energy_above_that_mixture_meV_per_atom": 24}, "notes_on_the_results": {"notes": ["Through its 4 Cl, Na shares corners with 8 Ca. Through its 6 Cl, Ca shares corners with 6 Na and 6 Ca (Ca–Cl–Ca 142°). That count leaves out Rb.", "The CaCl₂ in the mixture lies 10 meV per atom below a measured form, which is in space group Pnnm (COD 1011280).", "No moments survive from a start with parallel spins.", "The band gap is indirect, from H to Γ. The least direct gap lies at Γ."], "on_the_method": {"known_error": "On compounds with a large volume per atom in our tests, it missed measured formation enthalpies by 0.06 eV per atom and volumes by 1.7% on average. Its competing phases and elements may have used any of our builds. Put on one zero, their energies agreed within 0.13 meV per atom in nine of ten, but about one magnetic run in fifty ended in another state."}}, "run_times": {"relaxation_and_ground_state": ["The learned potential PET-MAD, first guess at the structure, which DFT may not use (20 atoms): 8 s on 4 vCPUs (AMD EPYC).", "r²SCAN+rVV10 single point (20 atoms, 3×3×3 k-mesh, spin-polarised): 17 s on 4 vCPUs (Intel Xeon).", "r²SCAN+rVV10 single point (20 atoms, 5×5×5 k-mesh): 8 s on 16 vCPUs (Intel Xeon).", "r²SCAN+rVV10 relaxation (20 atoms, 3×3×3 k-mesh, 5 steps): 5 s on 16 vCPUs (AMD EPYC).", "r²SCAN+rVV10 single point with band energies, 2 runs (20 atoms, 3×3×3 k-mesh): 4 s (bands at 14 k-points) and 6 s (bands at 25 k-points) on 16 vCPUs (AMD EPYC).", "Together these used 7.8 vCPU-minutes."]}}